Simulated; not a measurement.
{"formula": "TaWNi14", "space_group": "P4/mmm", "property": "relaxed structure and formation energy", "method": {"name": "r²SCAN", "program": "dft", "known_error": "On magnetic metals in our tests, it missed measured formation enthalpies by 0.08 eV per atom and volumes by 2% on average. Its competing phases and elements may have used any of our builds. Put on one zero, their energies agreed within 0.13 meV per atom in nine of ten, but about one magnetic run in fifty ended in another state."}, "notes": ["A learned potential took the relaxation's first steps, and DFT finished it. No distortion of lower symmetry was looked for, except any that an order of spins or orbitals brings, so the crystal may be unstable against one.", "The values with spin–orbit coupling rest on a further run, with no atom moved and the spins started along c. All the others leave it out.", "The hull is built from a list of measured and predicted phases of these elements, in the same method. Most of those were relaxed by a learned potential and then loosely by DFT, which in a few left the potential's cell as it was.", "In our tests the cohesive energies of 22 transition metals missed by 0.4 eV per atom on average, and a compound carries its elements' errors in proportion.", "The states at the Fermi level are averaged over about 0.1 eV.", "A label such as Ni1 counts that element's sites, in the structure's order.", "The formation energy is relative to bcc Ta, bcc W and ferromagnetic fcc Ni.", "Our list of phases has no other structure of this formula, so none was compared.", "r²SCAN can give a metal moments that are too large, or that the real one lacks, and can choose the wrong order."], "structure": {"cell": {"a": 5.058, "c": 6.982}, "sites": [["Ta", "1a", 0, 0, 0], ["W", "1c", 0.5, 0.5, 0], ["Ni", "1b", 0, 0, 0.5], ["Ni", "1d", 0.5, 0.5, 0.5], ["Ni", "2e", 0, 0.5, 0.5], ["Ni", "2f", 0, 0.5, 0], ["Ni", "8r", 0.252, 0.252, 0.2555]], "relaxed_in": "r²SCAN", "before_relaxation": {"source": "a calculated one from the Alexandria database", "space_group": "P4/mmm", "cell": {"a": 5.108, "c": 7.078}, "sites": [["Ta", "1a", 0, 0, 0], ["W", "1c", 0.5, 0.5, 0], ["Ni", "1b", 0, 0, 0.5], ["Ni", "1d", 0.5, 0.5, 0.5], ["Ni", "2e", 0, 0.5, 0.5], ["Ni", "2f", 0, 0.5, 0], ["Ni", "8r", 0.252, 0.252, 0.2544]]}}, "values": {"formation_energy_eV_per_atom": -0.07, "energy_above_hull_meV_per_atom": 35, "cohesive_energy_eV_per_atom": 5.14, "band_gap_eV": 0.0, "states_at_fermi_level_per_eV_per_atom": 0.79, "unenhanced_sommerfeld_coefficient_mJ_per_K2_per_mol_of_atoms": 1.85, "density_g_per_cm3": 11.03, "volume_Å3_per_atom": 11.16, "magnetic_order": "ferromagnetic", "kind_of_order_is_decided_in_this_method": true, "net_moment_μB_per_formula_unit": 3.89, "formation_energy_with_spin_orbit_eV_per_atom": -0.07, "band_gap_with_spin_orbit_eV": 0.0, "states_at_fermi_level_with_spin_orbit_per_eV_per_atom": 0.79, "dimensions_of_bonding": 3, "is_polar": false, "nearest_neighbours_Å": {"Ni–Ni": 2.46, "W–Ni": 2.52, "Ta–Ni": 2.53}, "neighbours": {"Ta": "12 Ni (4 at 2.53 and 8 at 2.54 Å) [cuboctahedron]", "W": "12 Ni (8 at 2.52 and 4 at 2.53 Å) [cuboctahedron]", "Ni1, Ni2 and Ni3": "12 Ni at 2.46 to 2.53 Å [cuboctahedron]", "Ni4": "8 Ni at 2.53 Å, 2 Ta at 2.53 Å and 2 W at 2.53 Å [cuboctahedron]", "Ni5": "10 Ni at 2.46 to 2.55 Å, 1 W at 2.52 Å and 1 Ta at 2.54 Å [cuboctahedron]"}, "shortest_distances_of_other_pairs_Å": {"Ta–W": 3.58}, "lowest_mixture_of_other_formulas": [{"formula": "Ni", "share_of_atoms": 0.438}, {"formula": "WNi4", "space_group": "I4/m", "share_of_atoms": 0.312, "formation_energy_eV_per_atom": -0.061, "structure_is_from": "the Materials Project"}, {"formula": "TaNi3", "space_group": "I4/mmm", "share_of_atoms": 0.25, "formation_energy_eV_per_atom": -0.341, "structure_is_from": "the Materials Project"}], "energy_above_that_mixture_meV_per_atom": 35}, "notes_on_the_results": {"notes": ["The relaxed crystal is itself among the listed phases, one from Alexandria."]}, "run_times": {"relaxation_and_ground_state": ["The learned potential PET-OMat, first guess at the structure, which DFT may not use (16 atoms): 9 s on 4 vCPUs (AMD EPYC).", "r²SCAN single point, 5 runs (16 atoms): from 32 s (256 k-points, light settings) to 83 s (256 k-points, spin-polarised, light settings) on 4 vCPUs (Intel Xeon), summing to 4.5 min.", "r²SCAN single point, 12 runs (spin-polarised): from 26 s (16 atoms, 256 k-points, light settings) to 3.3 min (32 atoms, 588 k-points) on 16 vCPUs (Intel Xeon), summing to 17 min.", "r²SCAN relaxation, 2 runs (spin-polarised): 40 s (16 atoms, 216 k-points, 5 steps) and 4.7 min (32 atoms, 588 k-points, 4 steps) on 16 vCPUs (Intel Xeon).", "r²SCAN single point, with its SCF unconverged (16 atoms, 256 k-points, spin-polarised, light settings): 11 min on 4 vCPUs (Intel Xeon).", "r²SCAN single point (16 atoms, 256 k-points, spin-polarised, light settings): 3.3 min on 16 vCPUs (Intel Xeon).", "r²SCAN single point with band energies (16 atoms, 1,176 k-points, bands at 230 k-points, spin-polarised): 2.4 min on 16 vCPUs (Intel Xeon).", "r²SCAN single point with density of states (16 atoms, 108 k-points, 864-point k-mesh for the density of states, spin-polarised): 43 s on 16 vCPUs (Intel Xeon).", "r²SCAN+SOC single point with density of states (16 atoms, 108 k-points, 864-point k-mesh for the density of states): 3.3 min on 16 vCPUs (Intel Xeon).", "Together these used 9.5 vCPU-hours."]}}